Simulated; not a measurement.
{"formula": "Ba8ZrTi7O24", "space_group": "I4mm", "property": "barrier to an ion's migration", "of": {"ion": "Ba", "charge": 2, "mechanism": "vacancy", "path": "the easiest"}, "method": {"name": "HSE06 in a supercell, on paths from nudged elastic bands in the learned potential PET-MAD", "program": "The DFT code, with UPET 0.3.1 and ASE 3.30 for the paths"}, "notes": ["The barrier is the least energy, above the lowest form of one isolated vacancy, at which the hops that were found join into an endless path. The energy to make the vacancy, its binding to other defects, and zero-point motion are left out.", "The supercell has 80 atoms and repeats every 10.0 Å, with the crystal's lattice held. The vacancy is made by removing Ba²⁺, against a uniform background charge, so no polaron goes with it. The lattice is r²SCAN's, and HSE06's own could give another barrier. The potential has no notion of charge, so its own energies may be those of another charge.", "The potential's own values and the size corrections come from structures that the learned potential PET-MAD relaxed and DFT didn't. The potential was trained on r²SCAN, and has no notion of charge.", "Each energy has its own size correction, for the strain between the defect and its periodic copies, which the potential finds in a cell of 320 atoms. By a sum over point charges, the charge's interaction with its copies makes the barrier too high by about 0.6 eV divided by the static permittivity, which wasn't calculated.", "HSE06 samples the supercell's whole zone with one special k-point.", "An element's sites are numbered in the order in which the structure lists them.", "Fixed settings of the search for hops, unless a run says otherwise: BFGS relaxes the defect's forms to 0.015 eV/Å or for 150 steps, whichever comes first. A band starts with 5 to 9 images between its ends, and has springs of 1 eV/Å² and the improved tangent. FIRE moves it to 0.3 eV/Å or for 25 steps, and then, with its top image climbing and looser limits for the others, to 0.04 eV/Å or for 80 steps. A band that passes a resting place is split there. A top image that hasn't settled is then moved on its own, by BFGS. A hop is given up if its ends relax to other places, if over 0.12 eV/Å is left on its top image, or if an atom jumps over 2.2 Å between images. In a larger cell BFGS relaxes each form and saddle to 0.01 eV/Å or for 110 steps, with a saddle kept from moving along its band. Any band still running 120 minutes into the search is stopped, and so is any relaxation at 180 minutes.", "Fixed settings of DFT's correction of a hop: it takes up to 10 quasi-Newton steps, which start from the potential's force constants and move no atom over 0.2 Å. They end once the next is predicted to change the energy by under 0.02 eV, or 0.06 after the last that is allowed, and that change is added. A saddle whose first forces reach 0.15 eV/Å (rms) is also tested by a step off it, if any step is left. HSE06 takes its own such steps after the semilocal functional's, from that one's geometry and force constants wherever it has settled the cell.", "The remaining notes are on the crystal's structure and ground state.", "The gap in r²SCAN is typically 20 to 30% too narrow, by our tests."], "caution": "Some of these results are doubtful; see the notes after them.", "values": {"barrier_eV": 4.23, "path_crosses_the_crystal": "in the ab plane", "hops_calculated_in_DFT": [{"between": "Ba1 and Ba1", "length_Å": 3.93, "direction": "along a", "saddle_above_the_lowest_form_eV": 3.55}, {"between": "Ba2 and Ba2", "length_Å": 3.97, "direction": "along a", "saddle_above_the_lowest_form_eV": 3.89}, {"between": "Ba2 and Ba2", "length_Å": 4.04, "direction": "along a", "saddle_above_the_lowest_form_eV": 4.23}, {"between": "Ba1 and Ba1", "length_Å": 4.08, "direction": "along a", "saddle_above_the_lowest_form_eV": 4.53}], "energy_above_the_lowest_form_eV": {"Ba2": 0.0, "Ba1": 0.09}, "neighbours_of_the_moving_ion": {"at_the_limiting_saddle": "4 O at 2.35 to 2.55 Å and 3 Ti at 3.05 to 3.21 Å", "nearest_other_atom_there": "O at 3.19 Å", "nearest_O_there_had_they_not_moved": "1.73 to 2.41 Å", "nearest_O_when_it_is_on_its_lattice_site": "12 at 2.78 to 2.97 Å"}, "size_correction_in_the_barrier_eV": -0.07, "by_the_learned_potential_alone": {"barrier_eV": 4.6, "energies_along_the_limiting_hop_without_size_correction_eV": [0.0, 0.56, 2.07, 3.78, 4.67, 3.69, 1.92, 0.48, 0.04], "limiting_hop_bows_by_Å": 0.2}}, "structure": {"cell": {"a": 8.01, "c": 16.438}, "sites": [["Ba", "8c", 0.2455, 0.2455, 0], ["Ba", "8c", 0.2481, 0.2481, 0.2528], ["Zr", "2a", 0, 0, 0.6266], ["Ti", "2a", 0, 0, 0.1312], ["Ti", "2a", 0, 0, 0.3795], ["Ti", "2a", 0, 0, 0.8773], ["Ti", "4b", 0, 0.5, 0.1321], ["Ti", "4b", 0, 0.5, 0.381], ["O", "2a", 0, 0, 0.2433], ["O", "2a", 0, 0, 0.4918], ["O", "2a", 0, 0, 0.7503], ["O", "2a", 0, 0, 0.9914], ["O", "4b", 0, 0.5, 0.2431], ["O", "4b", 0, 0.5, 0.4911], ["O", "8d", 0.2487, 0, 0.1222], ["O", "8d", 0.2489, 0, 0.3712], ["O", "8d", 0.2512, 0, 0.8719], ["O", "8d", 0.2592, 0, 0.6199]], "relaxed_in": "r²SCAN", "starting_structure": "an ordered model of a disordered alloy, made by putting other elements into a structure from the Materials Project or the Crystallography Open Database and relaxing it with the learned potential PET-OMat"}, "ground_state": {"method": "r²SCAN", "program": "dft", "energy_above_hull_meV_per_atom": 5, "magnetic_order": "none"}, "notes_on_the_results": {"notes": ["In PET-MAD the perfect supercell is slightly unstable: relaxed from small random shifts, its atoms end up to 0.10 Å from their sites, and its energy falls by 2.6 meV per atom, or 0.21 eV in all. The hops are those of the distorted supercell, with one of each kind standing for the rest, though sites that should be alike differ by 0.04 eV.", "As the potential relaxes it, without DFT, the vacancy is lowest at Ba2. It is 0.10 eV higher at Ba1.", "For comparison, r²SCAN by the DFT code puts the limiting saddle 4.55 eV above the same form of the vacancy, with the same correction for the cell's size, where HSE06 has 4.23.", "On the vacancy as r²SCAN had relaxed it, HSE06 found forces of 0.16 eV/Å (rms), and took 1 step, which moved atoms by up to 0.03 Å. On the saddle as r²SCAN had relaxed it, HSE06 found forces of 0.18 eV/Å (rms), and took 1 step, which moved atoms by up to 0.07 Å.", "The potential's own barrier is rough, as any over 3 eV is, since a potential learns few cells that are so squeezed.", "In the supercell the potential has 4.67 eV for the saddle that limits its own easiest path, and on the same structures, with no atom moved, a second potential, PET-OMat, has 4.63 eV.", "The search follows a limited number of forms and hops, and can miss a lower path. Of 16 candidate hops, 4 were followed to a saddle."]}, "run_times": {"this_property": ["HSE06 single point, 17 runs: from 15 s (40 atoms, 4 k-points) to 60 s (79 atoms, 1 k-point, charged cell) on 16 vCPUs (AMD EPYC), summing to 13 min.", "r²SCAN single point, 13 runs: from 13 s (40 atoms, 4 k-points) to 28 s (79 atoms, 1 k-point, charged cell) on 4 vCPUs (AMD EPYC), summing to 4.6 min.", "The learned potential PET-MAD, relaxations and nudged elastic bands for a vacancy's hops (79 atoms, at least 4 paths, minima and saddles relaxed again with 319 atoms): 5.0 min on 16 vCPUs (AMD EPYC).", "The learned potential PET-MAD, finite-difference Hessian to precondition DFT's steps, 6 runs (79 atoms): 65 to 95 s each on 4 vCPUs (AMD EPYC), summing to 8.7 min.", "Together these used 5.7 vCPU-hours."]}}